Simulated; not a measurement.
{"material": "rock-salt MgO with 4 Be for Mg in 16 formula units, with its cations in a quasi-random order, as a (111) film at +1% biaxial strain", "wanted": "its permittivity, soft modes and gap, as a capacitor's dielectric", "series": ["rock-salt MgO with n times 1 Be for Mg, with its cations in a quasi-random order, as a (111) film at +1% biaxial strain: the share changes", "rock-salt MgO with 4 Be for Mg in 16 formula units, with its cations in a quasi-random order, as a (hkl) film at +1% biaxial strain: the film's plane changes", "rock-salt MgO with 4 Be for Mg in 16 formula units, with its cations in a quasi-random order, as a (111) film under biaxial strain: the strain changes"], "method": "Plane-wave PAW DFT in VASP 6.6.1 (a patched build, r10), at 0 K and without spin, in a neutral periodic cell, Mg₁₂Be₄O₁₆. It has a cutoff of 600 eV, mostly the GW potentials, a correction for Pulay stress, and 16 k-points, moved a quarter of a step off Γ. Its cations' order is the one in that cell whose pair correlations are nearest to a random alloy's. The learned potential PET-MAD searched for distortions from 33 shaken starts, and PBEsol relaxed its lowest 2 minima and went on from the lowest. As each Be can leave its site in many ways, the stress-free cell at first had three searches, of which a later one replaced the first only if PBEsol put it 3 meV per formula unit lower. As the cell repeats, its added Be atoms form endless rows of sites under 4 Å apart. Each functional relaxed the atoms and the lattice itself, and went on downhill wherever a vibration at Γ was unstable, alone or with a strain, whose stiffness was taken from the learned potential. So only distortions with this cell's period were tried. PBEsol then relaxed the cell again from the lowest minimum of at least eight more searches, each four times as long as the first and from another seed. None ended in another form of this phase that was clearly lower. Lower forms may remain. The film is a bulk cell with no surfaces, which can stretch and shear out of its plane. Its strain is counted from the stress-free cell's lattice in the same functional, with the shear that its dopants' order gives it, and is positive in tension. Force constants are by central differences: along all 93 directions in PBEsol, and along the soft and polar ones (16 in r²SCAN+rVV10 and 10 in the LDA) in the others, with PBEsol's between the rest. Optical permittivities and Born charges are by perturbation theory, which VASP doesn't have for meta-GGAs. So each permittivity that is labelled r²SCAN+rVV10 has that functional's structure and forces, but PBEsol's optical part and Born charges on that structure. For fields of 1 MV/cm, the atoms are relaxed at fixed strain under the field's forces on their zero-field Born charges, with the symmetry that the field leaves. Gaps are on a finer mesh through Γ. A hybrid's is for the r²SCAN+rVV10 structure, as PBEsol's gap there plus the hybrid's change from it on a coarse mesh. The dielectric-dependent hybrid is PBE0 with its share of exact exchange set to 1 over PBEsol's mean optical permittivity there.", "definitions": "Permittivities are relative and at fixed strain, for one domain with classical ions at 0 K, and have no part from moving walls, hopping defects or carriers. a, b and c are the conventional axes of the ideal rock-salt structure, as this cell deforms them. Where it shears them, values along a, b and c are along the three perpendicular directions that lie nearest to them. A mean is a third of the trace. A numerical range is for every force constant being 0.1 eV/Å² stiffer or softer, and a permittivity is given as over a value where a direction that carries a dipole is too flat to resolve. The permittivity between two fields is the change in electric displacement over the change in field, each applied to the relaxed cell. An axis's soft mode is the lowest transverse vibration that gives at least a tenth of the ions' permittivity along it, or else the one that gives most. Where several give about a tenth, a slight change in the forces can change which that is. Even with no strain, a film's plane can split equal vibrations, and so their share. A negative frequency is an imaginary one. A polar distortion is one that allows a polarisation which the ions on their ideal sites wouldn't, and may be only a dopant's off-centring. Shifts are from the nearest ideal sites, less the anions' mean shift. Their polarisation has no part from the electrons, and includes that of the atoms that move around a dopant or vacancy, which isn't ferroelectricity. Space groups hold within 0.012 Å, and coordinations are Hoppe's effective ones. A cell's framework is the bonds of the cations on Mg's sites, up to 1.3 times each one's mean length. The cell counts as its phase while it keeps most of the ideal framework's bonds, gains few others, and keeps roughly its shape, so it may be tilted, distorted, or rebuilt around a dopant.", "known_errors": ["Against measurements, where the first method is judged by marks that were set beforehand. In these checks alone, a cell with any polar distortion counts as having a 1/ε of 0, since none of the measured crystals is ferroelectric.", "1/ε of rock-salt oxides at room temperature, in r²SCAN+rVV10, PBEsol and the LDA: 4 values are off by a mean 20%, 32% and 29%, or with signs −18%, −32% and −27% (mark 20%). That passes.", "1/ε between undoped oxides or their axes, in r²SCAN+rVV10, PBEsol and the LDA: 20 changes are off by 23%, 24% and 26% of their mean size (mark 50%); the sign is right in 20, 20 and 20 of 20 (mark 80%). That passes. Scored again afterwards, with each polar cell's own permittivity: 20 changes are off by 24%, 26% and 26% of their mean size; the sign is right in 20, 19 and 20 of 20.", "1/ε with doping or alloying, in rutile, perovskites and MgO, where Al in rutile has only a sign, in r²SCAN+rVV10, PBEsol and the LDA: 7 changes are off by 132%, 122% and 136% of their mean size (mark 50%); the sign is right in 8, 5 and 7 of 10 (mark 80%). That misses. Scored again afterwards, with each polar cell's own permittivity: 7 changes are off by 62%, 72% and 63% of their mean size; the sign is right in 8, 6 and 7 of 10.", "Anatase's soft mode under strain, with no measurement on strained rutile, in r²SCAN+rVV10, PBEsol and the LDA: 3 changes are off by 113%, 121% and 62% of their mean size (mark 50%); the sign is right in 3, 3 and 3 of 3 (mark 100%). That misses.", "The permittivity in a field has no check against measurements for such oxides.", "Undoped oxides' soft modes at room temperature, in r²SCAN+rVV10, PBEsol and the LDA: 11 values are off by a mean 17%, 27% and 15%, or with signs −14%, −27% and −9% (mark 15%). That misses.", "Lattice constants from rutile to RuO₂, IrO₂ and SnO₂, in r²SCAN+rVV10, PBEsol and the LDA: 6 changes are off by 10%, 17% and 16% of their mean size (mark 20%); the sign is right in 6, 6 and 6 of 6 (mark 100%). That passes.", "Undoped oxides' lattice constants at room temperature, in r²SCAN+rVV10, PBEsol and the LDA: 12 values are off by a mean 0.2%, 0.3% and 1.2%, or with signs −0.2%, −0.3% and −1.2% (mark 0.5%). That passes.", "Undoped oxides' optical permittivity, which for the first method is PBEsol's on its structure, in r²SCAN+rVV10, PBEsol and the LDA: 7 values are off by a mean 15%, 16% and 15%, or with signs 15%, 16% and 15% (mark 10%). That misses.", "Undoped oxides' gaps, mostly optical ones, in HSE06, the dielectric-dependent hybrid, r²SCAN+rVV10, PBEsol and the LDA: 18 values are off by a mean 8%, 6%, 29%, 42% and 40%, or with signs −2.6%, 3.0%, −29%, −42% and −40% (mark 10%); 11 changes are off by 38%, 20%, 38%, 48% and 43% of their mean size (mark 50%); the sign is right in 10, 11, 10, 9 and 10 of 11 (mark 80%). That passes.", "Measured films of about Mg₁₃Be₃O₁₆ have a permittivity of 18 (Lee and others), nearly twice MgO's, which this method misses: r²SCAN+rVV10 gives about 9.6, against MgO's 9.5.", "A finer k-mesh moved a soft mode's force constant by up to 0.1 eV/Å² in rutile, anatase and SrTiO₃, which is about 3% of a permittivity of 100, and 30% of one of 1,000. Equivalent axes can differ by as much. Four cases were repeated whole on finer meshes, which moved their gaps by under 1%.", "In the first 63 repeats in Quantum ESPRESSO, with other potentials, PBEsol's 1/ε differed by a median 3%. Soft crystals differed more: KTaO₃'s permittivity was about 330 here and 2,500 there, and BaO's 109 and 75.", "A doped cell is one arrangement, and not an average over them. So the arrangement, and the cell's shape, can decide the sign of a change, and of a trend with the share.", "The learned potential slightly favours polar forms. Of the first 135 cells that were searched again from another seed, two ended lower, by 1 and 4 meV per formula unit. "], "static_permittivity_normal_to_the_film": {"r²SCAN+rVV10": 9.31, "PBEsol": 9.84, "LDA": 9.31}, "static_permittivity_along_a_b_c": {"r²SCAN+rVV10": [9.89, 9.46, 10.2], "PBEsol": [10.5, 10.1, 10.8], "LDA": [10.0, 9.64, 10.2]}, "mean_static_permittivity": {"r²SCAN+rVV10": 9.84, "PBEsol": 10.5, "LDA": 9.95}, "principal_static_permittivities": {"r²SCAN+rVV10": [8.95, 9.41, 11.1], "PBEsol": [9.44, 9.9, 12.0], "LDA": [8.96, 9.28, 11.6]}, "optical_permittivity_along_a_b_c": {"PBEsol on the r²SCAN+rVV10 structure": [3.19, 3.18, 3.17], "PBEsol": [3.2, 3.19, 3.19], "LDA": [3.15, 3.15, 3.14]}, "normal to the film": {"static_permittivity's_numerical_range": {"r²SCAN+rVV10": [9.25, 9.37], "PBEsol": [9.76, 9.92], "LDA": [9.25, 9.38]}, "permittivity_between_fields_of_±1_MV_per_cm": {"r²SCAN+rVV10": 9.31, "PBEsol": 9.84, "LDA": 9.32}, "polarisation_gained_in_each_field_uC_per_cm2": {"r²SCAN+rVV10": [0.74, 0.74], "PBEsol": [0.78, 0.78], "LDA": [0.74, 0.74]}, "energy_stored_in_each_field_J_per_cm3": {"r²SCAN+rVV10": [0.37, 0.37], "PBEsol": [0.39, 0.39], "LDA": [0.37, 0.37]}}, "soft_mode_along_a_b_c_per_cm": {"r²SCAN+rVV10": [396, 429, 431], "PBEsol": [378, 377, 413], "LDA": [381, 381, 441]}, "its_share_of_the_ions'_permittivity": {"r²SCAN+rVV10": [0.08, 0.08, 0.1], "PBEsol": [0.08, 0.12, 0.12], "LDA": [0.09, 0.17, 0.08]}, "the_cell's_lowest_and_highest_optical_vibration_per_cm": {"PBEsol": [165, 946]}, "gap_eV": {"r²SCAN+rVV10": 5.39, "PBEsol": 4.39, "LDA": 4.73, "HSE06": 6.36, "dielectric-dependent hybrid": 7.77}, "dielectric-dependent_hybrid's_share_of_exact_exchange": 0.315, "space_group": {"r²SCAN+rVV10": "P1, whose arrangement is itself polar", "PBEsol": "P1, whose arrangement is itself polar", "LDA": "P1, whose arrangement is itself polar"}, "a_b_c_A": {"r²SCAN+rVV10": [4.177, 4.166, 4.201], "PBEsol": [4.195, 4.187, 4.219], "LDA": [4.141, 4.137, 4.165]}, "angles_deg": {"r²SCAN+rVV10": [92.0, 91.8, 89.0], "PBEsol": [92.0, 91.8, 89.0], "LDA": [91.9, 91.7, 89.1]}, "volume_per_formula_unit_A3": {"r²SCAN+rVV10": 18.25, "PBEsol": 18.5, "LDA": 17.82}, "mean_polar_shift_of_Mg_along_a_b_c_A": {"r²SCAN+rVV10": [-0.053, -0.047, 0.075], "PBEsol": [-0.055, -0.048, 0.076], "LDA": [-0.051, -0.045, 0.07]}, "polarisation_of_the_ions'_shifts_by_formal_charges_uC_per_cm2": {"r²SCAN+rVV10": 53.0, "PBEsol": 52.0, "LDA": 51.3}, "as_a_film": {"normal_along_a_b_c": [0.57, 0.58, 0.58], "mean_stress_in_the_plane_GPa": {"r²SCAN+rVV10": 3.3, "PBEsol": 3.0, "LDA": 3.2}, "energy_over_the_stress-free_cell_meV_per_formula_unit": {"r²SCAN+rVV10": 3.7, "PBEsol": 3.4, "LDA": 3.5}}, "what_explains_them_in_r²SCAN+rVV10": {"by_element": {"Be": {"mean_bond_A": 1.593, "shortest_bond_A": 1.546, "coordination": 2.9, "largest_shift_A": 1.0, "mean_PBEsol_born_charge_along_a_b_c_e": [1.86, 1.84, 1.8]}, "Mg": {"mean_bond_A": 2.089, "shortest_bond_A": 1.972, "coordination": 5.8, "largest_shift_A": 0.26, "mean_PBEsol_born_charge_along_a_b_c_e": [1.98, 1.98, 1.99]}, "O": {"largest_shift_A": 0.3, "mean_PBEsol_born_charge_along_a_b_c_e": [-1.95, -1.94, -1.94]}}, "framework's_bonds": {"ideal": 96, "lost": 12, "new": 0}, "valence_edge": {"over_the_mean_potential_at_the_oxygen_cores_eV": 121.5, "elements'_shares": {"O": 0.97}}, "conduction_edge": {"over_the_mean_potential_at_the_oxygen_cores_eV": 126.89, "elements'_shares": {"O": 0.51, "Mg": 0.34, "Be": 0.15}}}, "changes": {"from": "rock-salt MgO with 4 Be for Mg in 16 formula units, with its cations in a quasi-random order, as a (111) film at 0% biaxial strain", "1000 over the static permittivity normal to the film": {"r²SCAN+rVV10": -3.0, "PBEsol": -2.8, "LDA": -2.1, "methods_agree_on_the_sign": "yes"}, "1000 over the mean static permittivity": {"r²SCAN+rVV10": -2.4, "PBEsol": -2.1, "LDA": -1.5, "methods_agree_on_the_sign": "yes"}, "the permittivity between fields of ±1 MV/cm normal to the film": {"r²SCAN+rVV10": 0.25, "PBEsol": 0.26, "LDA": 0.18, "methods_agree_on_the_sign": "too close to tell"}, "the gap, in eV": {"r²SCAN+rVV10": -0.12, "PBEsol": -0.11, "LDA": -0.12, "HSE06": -0.13, "dielectric-dependent hybrid": -0.13, "methods_agree_on_the_sign": "yes"}}, "r²SCAN+rVV10_structure": {"cell_A": [[4.149, 4.128, 4.056], [4.279, 4.273, -4.343], [-4.073, 4.202, -4.205]], "fractional_positions": {"Be": "0.2244 0.9176 0.7445; 0.9968 0.9110 0.9791; 0.9859 0.6419 0.7494; 0.7587 0.3898 0.7651", "Mg": "0.0098 0.2620 0.2440; 0.2503 0.2335 0.0050; 0.9998 0.4963 0.4959; 0.4893 0.2488 0.7565; 0.2601 0.5034 0.2476; 0.2546 0.7643 0.4919; 0.5082 0.0071 0.5131; 0.7636 0.0132 0.2527; 0.7656 0.2462 0.5065; 0.5055 0.7689 0.2567; 0.4993 0.5080 0.9989; 0.7310 0.7634 0.9915", "O": "0.0129 0.0185 0.5012; 0.9733 0.2830 0.7454; 0.0031 0.5218 0.9868; 0.5173 0.0092 0.0204; 0.2714 0.0065 0.2701; 0.5189 0.5025 0.5238; 0.0101 0.7742 0.2222; 0.2260 0.5168 0.7477; 0.2498 0.2797 0.4858; 0.5102 0.2635 0.2537; 0.7554 0.0115 0.7655; 0.4579 0.7877 0.7550; 0.2339 0.7864 0.9861; 0.7468 0.5149 0.2466; 0.7381 0.2848 0.9831; 0.7720 0.7639 0.5084"}}, "notes_on_the_results": {"doubts": ["The dopants have one of several orientations to the film, the same at every strain. In the stress-free cell, PBEsol's permittivity is 9.59 normal to this plane, and 9.59 to 11.9 over the planes that are equivalent without dopants or distortions."]}, "run_times": ["a search with the learned potential PET-MAD, 11 runs (32 atoms): 95 to 347 s each on 16 vCPUs (AMD EPYC, Intel Xeon).", "a search with the learned potential PET-MAD, 9 runs (32 atoms): 151 to 281 s each on 32 vCPUs (AMD EPYC, Intel Xeon).", "PBEsol relaxation in VASP, 15 runs (32 atoms): 66 to 136 s each on 32 vCPUs (AMD EPYC, Intel Xeon).", "PBEsol forces on displaced atoms in VASP, 28 runs (32 atoms): 299 to 779 s each on 32 vCPUs (AMD EPYC, Intel Xeon).", "r²SCAN+rVV10 relaxation in VASP, 2 runs (32 atoms): 549 to 579 s each on 32 vCPUs (AMD EPYC).", "PBEsol permittivity and Born charges by perturbation theory in VASP, 4 runs (32 atoms): 273 to 421 s each on 32 vCPUs (AMD EPYC, Intel Xeon).", "r²SCAN+rVV10 forces on displaced atoms in VASP, 19 runs (32 atoms): 241 to 558 s each on 32 vCPUs (AMD EPYC, Intel Xeon).", "r²SCAN+rVV10 relaxation under constant forces in VASP, 4 runs (32 atoms): 285 to 475 s each on 32 vCPUs (AMD EPYC, Intel Xeon).", "PBEsol relaxation under constant forces in VASP, 4 runs (32 atoms): 81 to 648 s each on 32 vCPUs (AMD EPYC).", "LDA relaxation in VASP, 2 runs (32 atoms): 110 to 117 s each on 32 vCPUs (AMD EPYC).", "LDA forces on displaced atoms in VASP, 5 runs (32 atoms): 196 to 380 s each on 32 vCPUs (AMD EPYC).", "LDA permittivity and Born charges by perturbation theory in VASP, 2 runs (32 atoms): 254 to 309 s each on 32 vCPUs (AMD EPYC).", "LDA relaxation under constant forces in VASP, 4 runs (32 atoms): 75 to 95 s each on 32 vCPUs (AMD EPYC).", "r²SCAN+rVV10 levels on a fine mesh in VASP (32 atoms): 285 s on 32 vCPUs (AMD EPYC).", "PBEsol levels on a fine mesh in VASP, 3 runs (32 atoms): 105 to 128 s each on 32 vCPUs (AMD EPYC).", "LDA levels on a fine mesh in VASP (32 atoms): 85 s on 32 vCPUs (AMD EPYC).", "HSE06 single point in VASP, 2 runs (32 atoms): 474 to 606 s each on 32 vCPUs (AMD EPYC).", "dielectric-dependent hybrid single point in VASP (32 atoms): 576 s on 32 vCPUs (AMD EPYC)."]}